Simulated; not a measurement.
{"material": "amorphous SiO₂/largely crystalline HfO₂ with an oxide layer of Ce, at 3.6×10¹⁴ cations/cm²", "family": "thinner and thicker dipole layers between amorphous silica and largely crystalline hafnia", "design": {"dopant": "Ce", "codopant": null, "share": 50, "cations": 4}, "added_cations_1e14_per_cm2": {"Ce": 3.63}, "method": "Learned potentials made this structure. NEP89 quenched the two films, and PET-MAD relaxed them, and then, with every mass set to 25 u, melted the middle of the stack at 5000 K, held it at 3200 K for 4.5 ps, cooled it to 1400 K in 9 ps and then to 100 K, and relaxed it. r²SCAN at 500 eV (PAW, Γ point, dipole correction) then relaxed it for up to 12 steps, towards 0.12 eV/Å. Atoms tagged 0 stayed where the potentials put them, and those tagged 2 moved as one body. The undoped stacks' and crystalline oxides' values were calculated beforehand in the DFT code, with the same PAW files. A threshold shift is the vacuum step of a blank, which is the same stack with a layer of HfO₂, less this stack's. The blank's layer has as many cations as this one. What HSE06 adds to the blank is taken from a blank with eight. No cell was tested for whether bonds still join the silica to the hafnia.", "check_against_measurements": "At this dose the method failed its check. With La, Al and Y, mean shifts from the blank were 0.165 V off, where predicting no shift gives 0.166, though the three came out in the measured order. From the stack with no layer, which wasn't the check's zero, they were 0.05 V off. The measured values were interpolated or scaled from other doses, and the other elements and quantities are unchecked at this one. No measured shift was compared for Ce.", "limits": "There is no silicon channel, gate metal or fixed charge, and the layer was put at the interface by hand. The potentials have no explicit long-range electrostatics. PET-MAD's energies favour large dipoles more than r²SCAN's do, so it probably exaggerates differences between layers. The slab's free faces can set its gap. The melt's height is fixed by an assumed volume for each oxide, which the added thickness mostly repeats.", "note": "This is one small glass. Its step scatters from glass to glass by 0.6 to 1.2 V, depending on the layer, so only the mean of many is a prediction. A state's shares are as the DFT code divides it among the atoms, and another division would give other shares.", "zero_of_the_shifts": "The blank only adds HfO₂ to HfO₂, which should shift nothing, yet its vacuum step lies 0.21 ± 0.05 V from that of the stack with no layer, for an unknown cause. So the zero of these shifts is unsure by about that much, and those from the blank were mostly more negative than the measured ones.", "threshold_shift_of_all_cells_V": {"mean": -0.343, "standard_error": 0.061, "cells": 125, "mean_from_the_stack_with_no_layer": -0.133}, "r2SCAN": {"vacuum_step_hafnia_less_silica_eV": -1.857, "slab_gap_eV": 1.592, "highest_filled_state_shares": {"O": 0.94, "Si": 0.03, "Hf": 0.01, "Ce": 0.02}, "lowest_empty_state_shares": {"O": 0.04, "Si": 0.0, "Hf": 0.0, "Ce": 0.96}, "threshold_shift_V": 0.066, "largest_force_left_eV_per_angstrom": 0.116, "dopants": {"Ce": {"effective_coordination_number": 4.98, "oxygen_bond_angstrom": 2.24, "share_of_its_oxygens_on_Si": 0.29, "share_of_its_oxygens_on_Hf": 0.71}}, "Si_O_Si_bridges": 41, "oxygens_on_one_Si": 14, "O_O_bonds": 0}, "structure_from_the_learned_potentials": {"cell_angstrom": [10.5, 10.5, 28.0], "elements": "O Si O O O O O O O O O O O Si Si Si O O Si Si O O O O Si Si O Si Si O Si O Si O O O O Si O Si Si O O O Si O O O O O Si O O O O O O O Si O Si O Si O O Si Si Si Si O O O O Hf O O O Hf O O O Hf O O Hf O O Hf Hf O O Hf O O O O Hf O O O O Hf Hf O Hf O Hf Hf O Hf O O O Hf O O Hf O O Hf O O O Hf Hf O Hf O O O O Hf Hf O O Hf O O O O O Hf O O O O Ce Ce O O O Ce Ce O O O", "tags": "100110001110111100110010000011100110110001111101011010011110000111001100121121222111221122211111122121222221211212221121221121112212211221112221111111111111", "positions_angstrom": [[9.199, 7.49, 13.455], [8.002, 7.991, 6.07], [7.133, 3.147, 7.441], [7.753, 6.69, 9.56], [3.059, 4.217, 10.672], [8.863, 3.274, 5.533], [6.727, 7.056, 5.683], [1.797, 2.548, 8.52], [0.918, 7.822, 12.011], [5.565, 2.067, 14.434], [3.011, 6.686, 10.884], [3.029, 1.208, 6.606], [9.983, 9.85, 12.143], [5.906, 9.807, 12.178], [0.618, 2.984, 12.241], [2.435, 8.028, 11.507], [7.755, 9.486, 5.408], [6.931, 1.698, 5.184], [9.18, 2.579, 15.965], [3.562, 9.579, 14.038], [6.109, 5.636, 7.816], [7.339, 0.576, 7.544], [0.335, 2.829, 10.643], [2.779, 5.827, 8.421], [5.842, 5.8, 6.229], [6.678, 1.872, 8.311], [9.803, 2.257, 7.988], [6.895, 0.259, 5.985], [4.329, 9.12, 9.628], [4.882, 3.966, 12.636], [3.346, 4.219, 12.287], [10.271, 7.116, 8.201], [10.006, 3.238, 6.67], [6.856, 0.608, 12.206], [6.615, 8.367, 12.298], [5.298, 10.439, 5.988], [7.743, 3.011, 12.05], [7.55, 1.678, 11.2], [10.113, 4.796, 7.116], [2.876, 5.554, 6.822], [8.895, 7.682, 8.859], [6.75, 2.113, 9.874], [8.79, 0.926, 10.536], [5.084, 9.976, 10.792], [10.379, 8.567, 13.064], [5.361, 10.259, 16.848], [8.03, 8.326, 7.654], [5.153, 5.492, 10.038], [1.516, 6.285, 6.237], [3.432, 8.784, 15.425], [9.825, 10.2, 10.573], [4.183, 9.732, 8.153], [5.157, 9.883, 13.672], [0.881, 2.665, 6.021], [4.234, 6.1, 6.098], [9.317, 8.838, 9.881], [3.206, 8.566, 12.819], [2.816, 9.001, 10.24], [3.515, 5.551, 9.885], [3.01, 3.944, 6.628], [10.464, 6.344, 6.777], [6.355, 4.455, 5.413], [4.367, 0.51, 7.191], [10.455, 4.361, 12.799], [0.5, 0.412, 9.659], [6.156, 6.469, 9.209], [2.219, 2.569, 6.94], [7.271, 3.165, 5.828], [0.43, 2.002, 9.228], [5.313, 7.859, 9.302], [9.401, 7.14, 5.771], [5.075, 1.674, 8.094], [7.399, 9.395, 15.506], [9.216, 10.028, 22.388], [3.88, 2.095, 19.13], [7.45, 1.941, 19.274], [5.715, 8.564, 20.995], [1.82, 2.029, 14.705], [2.216, 0.787, 20.808], [2.216, 3.312, 20.997], [7.466, 0.821, 22.764], [7.753, 8.568, 17.353], [8.058, 2.533, 14.778], [7.28, 10.004, 18.695], [7.465, 7.446, 21.285], [3.964, 6.072, 22.756], [7.43, 5.333, 14.12], [3.049, 5.86, 15.025], [2.216, 10.029, 22.39], [3.967, 8.88, 22.816], [9.214, 0.781, 20.805], [3.71, 3.2, 17.296], [0.34, 1.799, 13.269], [5.836, 7.577, 17.201], [2.599, 1.546, 16.799], [0.169, 2.014, 15.808], [6.593, 3.536, 13.547], [3.966, 0.822, 22.76], [2.216, 8.562, 20.997], [5.608, 2.229, 17.122], [5.716, 6.038, 20.803], [2.412, 5.892, 18.646], [3.966, 2.197, 21.289], [9.216, 3.307, 21.0], [5.716, 4.781, 22.385], [7.463, 3.631, 22.815], [3.964, 7.448, 21.286], [6.544, 1.0, 15.677], [7.465, 8.88, 22.812], [4.026, 8.714, 17.4], [2.009, 4.085, 18.136], [0.467, 3.628, 22.815], [7.258, 4.777, 18.387], [5.717, 10.03, 22.388], [9.217, 8.559, 20.997], [0.463, 6.07, 22.765], [5.67, 0.848, 18.669], [4.007, 7.28, 19.171], [9.219, 6.031, 20.804], [2.261, 0.706, 18.608], [2.21, 6.036, 20.806], [3.966, 3.631, 22.814], [4.932, 6.514, 14.693], [9.014, 0.711, 18.699], [0.465, 7.442, 21.29], [1.974, 9.421, 17.72], [5.833, 6.159, 18.677], [2.771, 0.456, 14.102], [0.466, 8.878, 22.816], [7.465, 6.072, 22.756], [2.988, 3.852, 15.428], [2.215, 4.78, 22.388], [7.464, 2.194, 21.29], [0.547, 6.757, 18.782], [4.403, 4.987, 17.943], [0.466, 2.194, 21.289], [5.716, 3.314, 20.994], [0.481, 9.055, 14.497], [2.716, 6.915, 16.925], [0.405, 1.501, 19.07], [5.718, 0.788, 20.808], [9.216, 4.779, 22.388], [0.464, 0.819, 22.76], [8.376, 1.49, 16.909], [2.276, 3.03, 12.718], [4.037, 10.065, 18.948], [9.137, 5.471, 18.366], [0.641, 8.225, 16.478], [8.985, 7.016, 16.616], [9.59, 9.497, 17.676], [2.802, 5.485, 13.132], [6.665, 7.532, 14.268], [9.648, 5.488, 14.392], [0.996, 6.33, 15.11], [9.363, 4.144, 16.432], [7.612, 7.262, 19.105]]}, "structure_after_r2SCAN": {"cell_angstrom": [10.5, 10.5, 28.0], "elements": "O Si O O O O O O O O O O O Si Si Si O O Si Si O O O O Si Si O Si Si O Si O Si O O O O Si O Si Si O O O Si O O O O O Si O O O O O O O Si O Si O Si O O Si Si Si Si O O O O Hf O O O Hf O O O Hf O O Hf O O Hf Hf O O Hf O O O O Hf O O O O Hf Hf O Hf O Hf Hf O Hf O O O Hf O O Hf O O Hf O O O Hf Hf O Hf O O O O Hf Hf O O Hf O O O O O Hf O O O O Ce Ce O O O Ce Ce O O O", "tags": "100110001110111100110010000011100110110001111101011010011110000111001100121121222111221122211111122121222221211212221121221121112212211221112221111111111111", "positions_angstrom": [[9.297, 7.444, 13.357], [8.002, 7.991, 6.07], [7.133, 3.147, 7.441], [7.781, 6.671, 9.56], [3.17, 4.109, 10.545], [8.863, 3.274, 5.533], [6.727, 7.056, 5.683], [1.797, 2.548, 8.52], [1.017, 7.864, 11.989], [5.738, 1.99, 14.34], [2.946, 6.599, 10.838], [3.029, 1.208, 6.606], [10.02, 9.861, 12.114], [6.077, 9.805, 12.068], [0.74, 2.923, 12.182], [2.54, 7.969, 11.5], [7.755, 9.486, 5.408], [6.931, 1.698, 5.184], [9.397, 2.395, 15.774], [3.752, 9.488, 13.923], [6.109, 5.636, 7.816], [7.339, 0.576, 7.544], [0.354, 2.781, 10.618], [2.779, 5.827, 8.421], [5.842, 5.8, 6.229], [6.678, 1.872, 8.311], [9.803, 2.257, 7.988], [6.895, 0.259, 5.985], [4.413, 9.142, 9.617], [5.05, 3.783, 12.465], [3.505, 4.032, 12.138], [10.271, 7.116, 8.201], [10.006, 3.238, 6.67], [7.03, 0.602, 12.172], [6.76, 8.353, 12.106], [5.298, 10.439, 5.988], [7.934, 3.009, 11.954], [7.671, 1.674, 11.125], [10.113, 4.796, 7.116], [2.876, 5.554, 6.822], [8.895, 7.682, 8.859], [6.766, 2.094, 9.875], [8.865, 0.906, 10.408], [5.203, 10.038, 10.733], [10.448, 8.57, 13.01], [5.956, 9.912, 16.775], [8.03, 8.326, 7.654], [5.177, 5.535, 10.056], [1.516, 6.285, 6.237], [3.689, 8.844, 15.381], [9.895, 10.177, 10.528], [4.183, 9.732, 8.153], [5.345, 9.828, 13.575], [0.881, 2.665, 6.021], [4.234, 6.1, 6.098], [9.34, 8.817, 9.888], [3.408, 8.352, 12.816], [2.939, 8.992, 10.297], [3.543, 5.515, 9.845], [3.01, 3.944, 6.628], [10.464, 6.344, 6.777], [6.355, 4.455, 5.413], [4.367, 0.51, 7.191], [10.672, 4.336, 12.747], [0.577, 0.373, 9.618], [6.187, 6.475, 9.201], [2.219, 2.569, 6.94], [7.271, 3.165, 5.828], [0.44, 1.97, 9.199], [5.383, 7.886, 9.282], [9.401, 7.14, 5.771], [5.075, 1.674, 8.094], [7.693, 9.157, 15.197], [9.557, 9.794, 22.186], [4.213, 1.886, 18.922], [7.797, 1.752, 19.062], [6.056, 8.33, 20.792], [2.012, 1.879, 14.576], [2.557, 0.553, 20.606], [2.558, 3.078, 20.794], [7.807, 0.587, 22.561], [7.926, 8.468, 17.141], [8.252, 2.344, 14.599], [7.676, 9.777, 18.654], [7.806, 7.211, 21.082], [4.305, 5.838, 22.553], [7.572, 5.233, 14.026], [3.225, 5.631, 14.881], [2.557, 9.795, 22.187], [4.308, 8.646, 22.613], [9.555, 0.547, 20.602], [4.019, 2.965, 17.093], [0.424, 1.77, 13.235], [6.134, 7.313, 16.968], [2.896, 1.312, 16.601], [0.403, 1.844, 15.751], [6.743, 3.454, 13.439], [4.307, 0.588, 22.557], [2.557, 8.328, 20.795], [5.883, 1.953, 16.92], [6.058, 5.804, 20.6], [2.737, 5.687, 18.445], [4.307, 1.963, 21.086], [9.557, 3.073, 20.797], [6.057, 4.547, 22.182], [7.804, 3.397, 22.612], [4.305, 7.214, 21.084], [6.823, 0.84, 15.426], [7.806, 8.645, 22.609], [4.351, 8.492, 17.251], [2.342, 3.883, 17.953], [0.808, 3.394, 22.612], [7.58, 4.557, 18.193], [6.058, 9.796, 22.186], [9.558, 8.324, 20.794], [0.804, 5.836, 22.562], [6.049, 0.629, 18.49], [4.347, 7.046, 18.969], [9.56, 5.797, 20.601], [2.584, 0.497, 18.431], [2.551, 5.802, 20.603], [4.307, 3.397, 22.612], [5.044, 6.392, 14.537], [9.352, 0.527, 18.493], [0.806, 7.208, 21.087], [2.25, 9.187, 17.661], [6.148, 5.915, 18.463], [2.894, 0.317, 13.827], [0.807, 8.644, 22.613], [7.806, 5.838, 22.553], [3.203, 3.628, 15.253], [2.556, 4.546, 22.185], [7.806, 1.96, 21.087], [0.862, 6.535, 18.577], [4.726, 4.775, 17.663], [0.807, 1.959, 21.086], [6.057, 3.08, 20.791], [0.6, 8.996, 14.437], [3.015, 6.758, 16.738], [0.741, 1.301, 18.888], [6.059, 0.554, 20.605], [9.557, 4.545, 22.186], [0.805, 0.585, 22.557], [8.605, 1.263, 16.696], [2.419, 2.858, 12.572], [4.383, 9.866, 18.73], [9.427, 5.356, 18.176], [0.895, 8.092, 16.364], [9.226, 6.871, 16.452], [9.851, 9.327, 17.426], [2.984, 5.294, 12.999], [6.794, 7.433, 14.05], [9.795, 5.447, 14.296], [1.206, 6.192, 15.013], [9.558, 3.978, 16.201], [7.91, 7.046, 18.88]]}, "run_times": ["melt and quench of 2 cells with the learned potential PET-MAD, 64 runs (156 atoms): 2,606 to 5,207 s each on 4 vCPUs (AMD EPYC, Intel Xeon).", "r²SCAN relaxation, 128 runs (156 atoms): 310 to 4,120 s each on 16 vCPUs (AMD EPYC, Intel Xeon).", "HSE06 single point, 4 runs (156 atoms): 414 to 1,351 s each on 16 vCPUs (AMD EPYC)."]}